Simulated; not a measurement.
{"formula": "CoRh4ZnGa2", "space_group": "P4/mmm", "property": "electric field gradients and quadrupole couplings", "method": {"name": "r²SCAN", "program": "dft", "known_error": "In our tests on 74 crystals, none a known magnet or with a U, 83 quadrupole couplings lay typically 10% from the measured ones, but small ones can be far off, and in four salts with nearly degenerate d orbitals Fe's Mössbauer splittings were mostly 1.6 to 3 times too large."}, "notes": ["The gradients are for atoms at rest. Vzz is the tensor's principal value of largest size. A coupling is the size of eQVzz/h, for the isotope's tabulated quadrupole moment Q (Stone, IAEA, INDC(NDS)-0833, 2021). A site's number counts its element's sites in the structure's order.", "The gradients are those of the magnetic state, whose order, uneven filling of the orbitals or slight distortion can give a site a gradient or an asymmetry that the structure's symmetry forbids. Where it makes a site's atoms differ, the largest is given. An NQR line leaves out the hyperfine field of that order, which would split it.", "The remaining notes are on the crystal's structure and ground state.", "r²SCAN puts the magnetic metals Cr, Fe and Co too low in energy beside many of their compounds, so one that has been made can seem unstable, most of all where that element is among its competing phases.", "r²SCAN can give a metal moments that are too large, or that the real one lacks, and can choose the wrong order."], "caution": "Some of these results are doubtful; see the notes after them.", "structure": {"cell": {"a": 4.228, "c": 5.936}, "sites": [["Co", "1a", 0, 0, 0], ["Rh", "4i", 0, 0.5, 0.2477], ["Zn", "1d", 0.5, 0.5, 0.5], ["Ga", "1b", 0, 0, 0.5], ["Ga", "1c", 0.5, 0.5, 0]], "relaxed_in": "r²SCAN", "starting_structure": "a calculated one from the Open Quantum Materials Database"}, "values": {"sites": {"Co": {"Vzz_1e21_V_per_m2": -13.3, "asymmetry": 0.0, "isotope": "59Co", "quadrupole_coupling_size_MHz": 135, "highest_NQR_line_MHz": 28.9}, "Rh": {"Vzz_1e21_V_per_m2": 1.37, "asymmetry": 0.17}, "Zn": {"Vzz_1e21_V_per_m2": -0.1, "asymmetry": 0.0, "isotope": "67Zn", "quadrupole_coupling_size_MHz": 0.304, "highest_NQR_line_MHz": 0.091}, "Ga1": {"Vzz_1e21_V_per_m2": -0.55, "asymmetry": 0.0, "Vzz_axis": "along c", "isotope": "69Ga", "quadrupole_coupling_size_MHz": 2.26, "highest_NQR_line_MHz": 1.13}, "Ga2": {"Vzz_1e21_V_per_m2": 0.5, "asymmetry": 0.0, "Vzz_axis": "along c", "isotope": "69Ga", "quadrupole_coupling_size_MHz": 2.07, "highest_NQR_line_MHz": 1.04}}}, "ground_state": {"method": "r²SCAN", "program": "dft", "energy_above_hull_meV_per_atom": 18, "magnetic_order": "ferromagnetic"}, "notes_on_the_results": {"notes": ["By Löwdin's projections, Ga1's p orbital along the axis of Vzz holds 0.82 electrons, and the two across it 0.84 each on average; Ga2's p orbital along the axis of Vzz holds 0.83 electrons, and the two across it 0.81 each on average. These counts move charge from anions to cations, so they compare only between sites with like neighbours, and to about 0.03 electron. In our tests an imbalance of under 0.2 electron followed the gradient poorly.", "At Co, Rh and Zn, a coarser mesh of k-points may change the gradient by up to a quarter, or by 0.04 × 10²¹ V/m² where it is small."]}, "run_times": {"this_property": ["r²SCAN single point with electric field gradients, 2 runs (8 atoms, spin-polarised): 35 s (1,694 k-points) and 73 s (3,600 k-points) on 16 vCPUs (AMD EPYC).", "r²SCAN single point (8 atoms, 1,152 k-points, spin-polarised): 25 s on 16 vCPUs (AMD EPYC).", "Together these used 35 vCPU-minutes."]}}